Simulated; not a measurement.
{"formula": "GeO2", "space_group": "I-42d", "property": "spin–orbit splittings at the band edges", "method": {"name": "r²SCAN with spin–orbit coupling", "program": "dft", "known_error": "In our tests on 11 semiconductors with no atom heavier than tellurium, r²SCAN's split-off energies were typically 5% under the measured ones (in Carrier and Wei, arXiv:cond-mat/0403409), while its gaps are usually too narrow, and its spin splittings have had only one test against measurement (Sakano et al., arXiv:1205.3005)."}, "notes": ["The bands, and so the gap, were made self-consistent with spin–orbit coupling, with no atom moved.", "Coordinates of k are in the reciprocal axes of the conventional cell.", "The remaining notes are on the crystal's structure and ground state.", "The gap in r²SCAN is typically 20 to 30% too narrow, by our tests."], "values": {"r²SCAN_gap_without_the_coupling_eV": 4.56, "r²SCAN_gap_with_the_coupling_eV": 4.56, "valence_top_at": "zone-boundary point k = (0.5, 0, 0.5)", "conduction_bottom_at": "Γ", "valence_spin_splitting_meV": 0, "valence_spin_splitting_coefficient_α_eV_Å": "under 0.05", "conduction_spin_splitting_meV": 0, "conduction_spin_splitting_coefficient_α_eV_Å": "under 0.05"}, "measured": ["Measured on GeO2 (rutile, P42/mnm): band gap 4.68 eV.", "Measured on GeO2 (rutile, P42/mnm): band gap 4.68 eV (10 K, optical absorption).", "Measured on GeO2 (rutile, P42/mnm): band gap 4.6 eV (single crystal, spectroscopic ellipsometry)."], "structure": {"cell": {"a": 5.053, "c": 7.52}, "sites": [["Ge", "4a", 0, 0, 0], ["O", "8d", 0.1487, 0.25, 0.125]], "relaxed_in": "r²SCAN", "starting_structure": "a calculated one from the Open Quantum Materials Database"}, "ground_state": {"method": "r²SCAN", "program": "dft", "energy_above_hull_meV_per_atom": 73, "magnetic_order": "none"}, "notes_on_the_results": {"notes": ["Without the coupling, neither edge is a threefold level that lies clear of the other bands, so no split-off energy is given.", "Spins at the valence edge: the band's two branches lie within 1 meV of each other. Near the zone-boundary point k = (0.5, 0, 0.5) they have no splitting that is linear in k, or one with a coefficient under 0.05 eV Å. The fit gives about 0.015, which is too small to be resolved here.", "Spins at the conduction edge: the band's two branches lie within 1 meV of each other. Near Γ they have no splitting that is linear in k, or one with a coefficient under 0.05 eV Å.", "The remaining notes are on the crystal's structure and ground state.", "The crystal lies 73 meV per atom above another structure of this formula, one from the Materials Project in space group P4_2/mnm."]}, "run_times": {"this_property": ["r²SCAN+SOC single point with band energies (6 atoms, 5×5×5 k-mesh, with a search for the band edges over many further k-points): 6 s on 16 vCPUs (AMD EPYC)."]}}